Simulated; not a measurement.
{"formula": "Pr2Mn3Cu9As7", "space_group": "P-6", "property": "plasma frequency and Fermi velocity", "method": {"name": "r²SCAN", "program": "Our DFT code and BoltzTraP2 26.3.1", "known_error": "In our tests on 28 metals, its plasma frequencies missed the measured ones by 13% in the median and were mostly too high, most of all in the magnets Fe and FeSn, at 1.7 and 2.6 times the measured."}, "notes": ["BoltzTraP2 interpolated the bands from 3546 irreducible k-points. The sums over the Fermi surface are at 300 K, without spin–orbit coupling, averaged over magnetic domains. The plasma frequency is Drude's, unscreened. All electrons are taken to have one mean free path λ, which isn't calculated. Correlations that make electrons heavier are left out.", "These are the figures of the magnetic order that is given, and can change much with that order.", "The remaining notes are on the crystal's structure and ground state.", "Pr is calculated as trivalent, with its 4f electrons held in the core, so their moment and levels are left out. Its PAW file is pslibrary's, regenerated with an added f projector that was set by agreement with VASP.", "A non-collinear magnetic order, of which none was calculated, may be lower.", "r²SCAN can give a metal moments that are too large, or that the real one lacks, and can choose the wrong order."], "caution": "Some of these results are doubtful; see the notes after them.", "values": {"plasma_frequency_eV": 1.13, "rms_fermi_velocity_1e5_m_per_s": 3.08, "resistivity_times_mean_free_path_1e-16_ohm_m2": 124, "lowest_plasma_frequency_eV": 0.88, "highest_plasma_frequency_eV": 1.51, "resistivity_times_mean_free_path_along_best_axis_1e-16_ohm_m2": 69.4, "resistivity_times_mean_free_path_along_worst_axis_1e-16_ohm_m2": 205, "spin_polarisation_of_current_percent": -1}, "structure": {"cell": {"a": 9.897, "c": 3.992}, "sites": [["Pr", "1a", 0, 0, 0], ["Pr", "1d", "1/3", "2/3", 0.5], ["Mn", "3j", 0.4469, 0.2123, 0], ["Cu", "3j", 0.0875, 0.7073, 0], ["Cu", "3k", 0.0377, 0.283, 0.5], ["Cu", "3k", 0.5056, 0.4556, 0.5], ["As", "1f", "2/3", "1/3", 0.5], ["As", "3j", 0.0801, 0.4495, 0], ["As", "3k", 0.2493, 0.2141, 0.5]], "relaxed_in": "r²SCAN", "starting_structure": "a measured one from the Crystallography Open Database"}, "ground_state": {"method": "r²SCAN", "program": "our DFT code", "energy_above_hull_meV_per_atom": 31, "magnetic_order_without_4f_moments": "ferrimagnetic", "kind_of_order_is_decided_in_this_method": false}, "notes_on_the_results": {"notes": ["The plasma frequency is 0.88 eV in the ab plane and 1.51 along c, with a root mean square of 1.13.", "The resistivity times λ is 205 × 10⁻¹⁶ Ω m² in the ab plane and 69.4 along c, with a harmonic mean of 124.", "The mean plasma frequency is 0.80 eV for the majority spin and 0.81 eV for the minority spin, which add in squares. In these sums the two spins have 0.04 and 0.05 states per eV and atom, with root-mean-square velocities of 3.19 and 2.98 × 10⁵ m/s. With one relaxation time, the current's spin polarisation is 1%, in favour of the minority spin.", "In this method it has few carriers, whose number rests on a slight overlap of the bands, so these figures are only rough.", "The remaining notes are on the crystal's structure and ground state.", "The magnetic order is undecided, since the lowest states are too close to rank with confidence.", "In its magnetic order, a distortion shifts atoms by up to 0.03 Å, which is averaged out in the structure that is given."]}, "run_times": {"this_property": ["Our DFT code, r²SCAN single point with band energies, 30 runs (21 atoms, 468 k-points, spin-polarised): from 3.0 min (bands at 64 k-points) to 9.4 min (bands at 273 k-points) on 16 vCPUs, summing to 2.3 h.", "BoltzTraP2, band interpolation and Boltzmann transport, 4 runs (21 atoms): from 3 s (12 bands, 64 irreducible k-points) to 8 s (13 bands, 1,263 irreducible k-points) on 4 vCPUs (Intel Xeon), summing to 18 s.", "BoltzTraP2, band interpolation and Boltzmann transport (21 atoms, 13 bands, 3,546 irreducible k-points): 39 s on 32 vCPUs (AMD EPYC).", "Together these used 38 vCPU-hours."]}}